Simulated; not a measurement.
{"formula": "C22H26Br2CuN2O4", "space_group": "P-1", "property": "Bader charges", "method": {"name": "r²SCAN+rVV10, with Bader's analysis of the density", "program": "our DFT code", "known_error": "In our tests on over 100 crystals, our DFT code's and VASP's mean charges of an element differed by 0.01 e in the median, and by about 0.3 e at most, in perchlorates, where our DFT code's match a calculation with all the electrons."}, "notes": ["Sites are numbered by element in the order of the structure's list, and are given only where an element's atoms differ by 0.05 e or more.", "A Bader charge is not an oxidation state: in a salt it's usually smaller, and in an alloy it also counts how the atoms share the space.", "Our own script averages the atoms' charges, and gives any maximum of the density on a bond between two like atoms of a non-metal or metalloid to those atoms.", "The remaining notes are on the crystal's structure and ground state.", "r²SCAN binds monovalent Cu in oxides too weakly against divalent Cu and the metal, by about 0.1 eV for each Cu atom in our test against measurement. So it makes Cu₂O unstable against CuO and Cu, though the real one is stable.", "Without a U, the gap in r²SCAN+rVV10 of a compound with moments on an open d shell can be several times too narrow.", "r²SCAN+rVV10 can choose the wrong magnetic order, or give one to a crystal that really has none."], "caution": "The crystal's structure or ground state is in some doubt; see the notes after the results.", "structure": {"cell": {"a": 5.701, "b": 8.845, "c": 11.903, "alpha": 72.16, "beta": 81.89, "gamma": 72.08}, "sites": [["N", "2i", 0.0029, 0.7723, 0.024], ["H", "2i", -0.0066, 0.8094, 0.4672], ["H", "2i", 0.0574, 0.3763, 0.4403], ["H", "2i", 0.051, 0.0823, 0.3517], ["H", "2i", 0.0977, 0.2727, 0.2629], ["H", "2i", 0.1119, 0.5228, 0.0963], ["H", "2i", 0.1347, 0.7968, 0.7697], ["H", "2i", 0.1696, 0.3898, 0.6393], ["H", "2i", 0.2104, 0.6191, 0.4624], ["H", "2i", 0.2624, 0.1421, 0.0729], ["H", "2i", 0.3072, 0.923, 0.5019], ["H", "2i", 0.4127, 0.3784, 0.2288], ["H", "2i", 0.4647, 0.2608, 0.5073], ["H", "2i", 0.5156, 0.8174, 0.6147], ["Cu", "1a", 0, 0, 0], ["C", "2i", 0.0426, 0.7913, 0.6972], ["C", "2i", 0.0855, 0.6859, 0.5211], ["C", "2i", 0.1415, 0.6408, 0.0912], ["C", "2i", 0.2265, 0.7, 0.6161], ["C", "2i", 0.3104, 0.3853, 0.6934], ["C", "2i", 0.3271, 0.6407, 0.1614], ["C", "2i", 0.3644, 0.53, 0.6919], ["C", "2i", 0.3796, 0.7884, 0.1613], ["C", "2i", 0.4077, 0.8, 0.5534], ["C", "2i", 0.4349, 0.2336, 0.7641], ["C", "2i", 0.4569, 0.4872, 0.2334], ["O", "2i", 0.1717, 0.2557, 0.0304], ["O", "2i", 0.2706, 0.9355, 0.0969], ["Br", "2i", 0.3502, 0.0422, 0.7634]], "relaxed_in": "r²SCAN+rVV10", "starting_structure": "a measured one from the Crystallography Open Database"}, "values": {"mean_charges_e": {"N": -0.71, "H": 0.07, "Cu": 1.15, "C": 0.12, "O": -0.99, "Br": -0.1}, "charges_of_unlike_sites_e": {"H1": 0.01, "H2": 0.0, "H3": 0.01, "H4": 0.0, "H5": 0.12, "H6": 0.0, "H7": 0.07, "H8": 0.01, "H9": 0.64, "H10": 0.0, "H11": 0.04, "H12": 0.01, "H13": 0.0, "C1": -0.01, "C2": -0.03, "C3": 0.63, "C4": 0.11, "C5": -0.01, "C6": 0.01, "C7": 0.0, "C8": 0.78, "C9": -0.02, "C10": -0.12, "C11": -0.05, "O1": -0.75, "O2": -1.22}, "mean_basin_volumes_Å3": {"N": 11.6, "H": 6.2, "Cu": 11.0, "C": 9.4, "O": 15.3, "Br": 33.6}}, "ground_state": {"method": "r²SCAN+rVV10", "program": "our DFT code", "energy_above_hull_meV_per_atom": 258, "magnetic_order": "ferromagnetic", "kind_of_order_is_decided_in_this_method": false}, "notes_on_the_results": {"notes": ["The basins leave out 2% of the cell, where the density is under 0.001 electrons per bohr³.", "The remaining notes are on the crystal's structure and ground state.", "The magnetic order is undecided, since the lowest states are too close to rank with confidence.", "The gap depends on the order: in r²SCAN+rVV10 and on the same k-points, another state, with opposed spins and no net moment, has a gap that is 0.05 eV wider."]}, "run_times": {"this_property": ["Our DFT code, r²SCAN+rVV10 single point with Bader charges (57 atoms, 96 k-points, spin-polarised): 88 s on 16 vCPUs (AMD EPYC)."]}}